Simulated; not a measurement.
{"formula": "CuSbSe3", "space_group": "Cmc2_1", "property": "electric field gradients and quadrupole couplings", "method": {"name": "r²SCAN+rVV10", "program": "dft", "known_error": "In our tests on 74 crystals, 83 quadrupole couplings of various elements lay typically 10% from the measured ones, and within 25% four times in five, though small ones can be far off."}, "notes": ["The gradients are for atoms at rest. Vzz is the tensor's principal value of largest size. A coupling is the size of eQVzz/h, for the isotope's tabulated quadrupole moment Q (Stone, IAEA, INDC(NDS)-0833, 2021). A site's number counts its element's sites in the structure's order.", "Spin–orbit coupling is left out, which can move the gradients at and beside Sb. In our tests it moved some heavy elements' by next to nothing, and Bi's in Bi₂Se₃ by over half."], "caution": "Some of these results are doubtful; see the notes after them.", "values": {"sites": {"Cu": {"Vzz_1e21_V_per_m2": -1.2, "asymmetry": 0.58, "Vzz_axis": "at 62° to its shortest bond (to Se)", "isotope": "63Cu", "quadrupole_coupling_size_MHz": 6.37, "highest_NQR_line_MHz": 3.36}, "Sb": {"Vzz_1e21_V_per_m2": -6.57, "asymmetry": 0.54, "isotope": "121Sb", "quadrupole_coupling_size_MHz": 86.3, "highest_NQR_line_MHz": 24.6}, "Se1": {"Vzz_1e21_V_per_m2": -24.3, "asymmetry": 0.16}, "Se2": {"Vzz_1e21_V_per_m2": 20.0, "asymmetry": 0.35}, "Se3": {"Vzz_1e21_V_per_m2": 21.0, "asymmetry": 0.05}}}, "structure": {"cell": {"a": 3.944, "b": 19.008, "c": 6.406}, "sites": [["Cu", "4a", 0, 0.1211, 0], ["Sb", "4a", 0, 0.3461, 0.0398], ["Se", "4a", 0, 0.0818, 0.3448], ["Se", "4a", 0, 0.2237, 0.7892], ["Se", "4a", 0, 0.4332, 0.3574]], "relaxed_in": "r²SCAN+rVV10", "starting_structure": "a calculated one from the Alexandria database"}, "ground_state": {"method": "r²SCAN+rVV10", "program": "dft", "energy_above_hull_meV_per_atom": 107, "magnetic_order": "none"}, "notes_on_the_results": {"notes": ["By Löwdin's projections, Cu's d orbitals hold 9.65 electrons, and dxy + dx²−y² − (dxz + dyz)/2 − dz² is −0.11, with z along the axis of Vzz. These counts move charge from anions to cations, so they compare only between sites with like neighbours, and to about 0.03 electron. A positive imbalance makes Vzz more positive, but uneven p orbitals, which aren't counted, often outweigh it.", "At Sb, Se1, Se2 and Se3, a coarser mesh of k-points may change the gradient by up to a quarter, or by 0.04 × 10²¹ V/m² where it is small."]}, "run_times": {"this_property": ["r²SCAN+rVV10 single point with electric field gradients, 2 runs (10 atoms): 37 s (864 k-points) and 49 s (1,620 k-points) on 16 vCPUs (AMD EPYC).", "r²SCAN+rVV10 single point (10 atoms, 360 k-points): 29 s on 16 vCPUs (AMD EPYC).", "Together these used 31 vCPU-minutes."]}}